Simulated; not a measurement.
{"subject": "A step of wet etching: the Si–O bond of SiF–O at a corner of the cube Si₈O₁₂, whose other corners bear H, attacked in water by HF with H₃O⁺, with 3 further water molecules", "context": "The cluster is a free molecule that stands for one site of SiO₂, with no lattice to hold it. The etchant is met in acidified HF. Clusters and etchants are crossed systematically, so this needn't be a workable etch, and one step's rate isn't a film's etch rate.", "cluster_smiles": "F[Si:1]12O[SiH]3O[SiH]4O[SiH]5O[SiH](O3)O[SiH](O[SiH](O5)O[SiH](O4)O1)[O:2]2", "etchant_smiles": "[FH:3].[OH3+]", "numbered_atoms": "1 is the centre, 2 leaves it, and 3 or an atom like it attacks. Protons on N, O, S and halogens are free to move, so the names are of the starting forms.", "total_charge": 1, "method": {"search": "A learned potential (OrbMol-v2), with a correction for the solvent that we fitted to DFT, searched at random for the complexes, intermediates and saddles, with protons passing directly or by way of the other molecules. It kept only paths on which the named etchant breaks the named bond, though a water may bind the centre too, and which leave the cluster's other bonds whole. So an attack by another of the molecules, on another bond or on a capping group may be faster. Most of that search ran on a quicker network that we taught to copy the potential, which then refined the lowest. All structures are closed shells, so no path by way of radicals, or of the solid's own electrons and holes, was searched.", "structures_and_vibrations": "B3LYP-D4 in PySCF, in a C-PCM continuum of water with SMD's radii (but at least 2 Å for metals), then converged the lowest candidates, followed each saddle downhill to both its ends by relaxations in short steps, and gave the vibrations, by differences of its forces. Its basis is def2-SVP on H to F, and def2-TZVP on heavier atoms without the main groups' f functions, with diffuse functions on N, chalcogens and halogens. Every structure, vibration and energy here is from DFT or beyond. ", "energies": "Final energies are single points by PySCF, in the def2-TZVPD basis with density fitting, in SMD's continuum of water at 25 °C, with SMD18's radii for Br and I and at least 2 Å for each metal. Elements past Kr have def2's scalar-relativistic core potentials, and there is no other relativity, no spin–orbit coupling and no counterpoise correction. The second continuum is C-PCM, with 1.2 times the van der Waals radii (1.32 Å for H, and at least 2.4 Å for metals) and no surface tensions. The values in a vacuum are on the same structures. There most ions with two or more negative charges don't bind their last electrons, which only the basis holds in.", "charges_and_bond_orders": "Charges, Wiberg's bond orders (both in intrinsic atomic orbitals) and frontier levels are ωB97M-V's in SMD. Atoms are numbered by their lines in that point's own structure, and angles are in degrees.", "free_energies": "A free energy adds to each method's energy the zero-point and thermal terms of a rigid rotor and harmonic oscillator, with Grimme's free-rotor entropy for soft modes, at 1 mol/L. Each state is the lowest arrangement that was found for it, with no symmetry number or entropy of conformers, so values are for one bond. Changes of conformer and of hydrogen bonds, the moves of protons away from an intermediate's centre or within the reactants' and products' complexes, and a metal's uptake of water are all taken to be fast.", "barriers_and_rates": "The barrier is the largest rise in free energy along the path, from the separate reactants, their complex, or any intermediate that is reached before that rise's top. B3LYP-D4, with estimated thermal terms, judges which minima off the path are so reached. But where such a minimum seemed deep enough to raise the barrier, and its way in lay within about 30 kJ/mol of that top, ωB97M-V at 25 °C settles it for all methods. Every method's barrier is along the path that is lowest by ωB97M-V, which needn't be its own lowest. Rates are Eyring's, with no tunnelling or recrossing. The continuum is that of pure water at 25 °C at every temperature, which is a rough stand-in for a hot or concentrated bath, and its own entropy is counted in the energy. Bringing molecules together costs a gas's entropy here, so a barrier from the separate reactants probably grows too fast with temperature, by roughly 15 kJ/mol in 100 K, and these rates give no reliable activation energy."}, "known_errors": "These calculations missed their check against measurements, in every method. On 31 measured rates of molecules in water, ωB97M-V's barriers are 13 kJ/mol (17%) off on average, which is over a hundredfold in rate. It orders 49 of 53 clearly different pairs of molecules' rates rightly, but its differences are about as far off as the measured ones are large. Against 19 etch rates of Si, Ge and their compounds, each taken as one site's barrier, it's 27 kJ/mol (30%) off, and orders only 16 of 21 clear pairs rightly, so it doesn't predict selectivities. Its 22 activation energies are 30 kJ/mol (51%) too low on average. No molecule tested an oxidation, fluoride's attack on Si, or any bond of Si or Ge but Si–O, and nothing tested HfO₂, ZrO₂, a low-k film or any III–V compound but AlN. For Si–O bonds, ωB97M-V's barriers are 13 kJ/mol (19%) too high on average for four methylsiloxanes with H₃O⁺ and OH⁻, but 30 (30%) too low against six etch rates of silica. In our own tests, three new searches in place of the one, with an earlier and less thorough way of following them up, moved 102 barriers by 4 kJ/mol (6%) on average, 13 of them by over 10, and by at most 26. Converging and vibrating the structures again in a triple-zeta basis on every atom moved 21 smaller cases' barriers by 1.2 kJ/mol (1.4%) on average, and by at most 4. The forces leave out the grid's response. Adding it, on a finer grid, moved 34 structures' free energies by 0.3 kJ/mol on average (0.4% of a typical barrier), and by at most 3.", "separate_reactants": {"about": "The zero of every level is the cluster alone at 1 mol/L, and the etchant together with its waters at 1 mol/L, each in the continuum. That leaves out the coming together of HF and H₃O⁺ from a dilute bath, whose free energy is +21 kJ/mol by ωB97M-V at 1 mol/L, from three waters round each.", "cluster": {"centre": "Si2", "centre's_charge": 2.03, "centre's_neighbours": [{"atoms": "Si2–O21", "group": "O(Si), which leaves", "length_ang": 1.613, "bond_order": 0.74, "charge": -1.01, "hydrogen_bonds_accepted": 0}, {"atoms": "Si2–F1", "group": "F", "length_ang": 1.592, "bond_order": 0.66, "charge": -0.57, "hydrogen_bonds_accepted": 0, "angle_from_the_leaving_atom": 108}, {"atoms": "Si2–O3", "group": "O(Si)", "length_ang": 1.613, "bond_order": 0.74, "charge": -1.01, "hydrogen_bonds_accepted": 0, "angle_from_the_leaving_atom": 111}, {"atoms": "Si2–O20", "group": "O(Si)", "length_ang": 1.613, "bond_order": 0.74, "charge": -1.01, "hydrogen_bonds_accepted": 0, "angle_from_the_leaving_atom": 111}], "highest_filled_eV": -11.425, "lowest_empty_eV": 0.795}, "etchant_with_its_waters": {"molecules": "HF + H₃O⁺ + 3 H₂O", "highest_filled_eV": -12.274, "imaginary_modes_counted_as_real_per_cm": ["30i"]}}, "mechanism": "associative: the centre takes a new group, and the bond breaks afterwards", "lowest_path_found": [{"point": "the reactants' complex", "molecules": "Si₈H₇O₁₂F + HF + H₃O⁺ + 3 H₂O", "free_energy_at_25_C_kJ_per_mol": {"ωB97M-V": 35.1, "PBE0-D3(BJ)": 30.9, "r²SCAN-D4": 32.5, "LC-ωPBE-D3(BJ)": 32.1, "ωB97M-V in C-PCM": 43.3}, "energy_without_thermal_terms_by_ωB97M-V_kJ_per_mol": -24.8, "centre": "Si2", "centre's_charge": 2.02, "centre's_neighbours": [{"atoms": "Si2–O21", "group": "O(Si), which leaves", "length_ang": 1.612, "bond_order": 0.74, "charge": -1.01, "hydrogen_bonds_accepted": 0}, {"atoms": "Si2–F1", "group": "F", "length_ang": 1.591, "bond_order": 0.66, "charge": -0.56, "hydrogen_bonds_accepted": 0, "angle_from_the_leaving_atom": 109}, {"atoms": "Si2–O3", "group": "O(Si)", "length_ang": 1.617, "bond_order": 0.73, "charge": -1.0, "hydrogen_bonds_accepted": 0, "angle_from_the_leaving_atom": 111}, {"atoms": "Si2–O20", "group": "O(Si)", "length_ang": 1.613, "bond_order": 0.74, "charge": -1.01, "hydrogen_bonds_accepted": 0, "angle_from_the_leaving_atom": 111}], "imaginary_modes_counted_as_real_per_cm": ["26i"]}, {"point": "saddle 1", "what": "Between the two ends of its descents, Si2–F22 forms and H37 moves from F22 to O24.", "unstable_mode_per_cm": "252i", "that_mode_mostly_changes": ["F22–H37", "Si2–F22", "O24–H37"], "free_energy_at_25_C_kJ_per_mol": {"ωB97M-V": 75.7, "PBE0-D3(BJ)": 81.7, "r²SCAN-D4": 75.3, "LC-ωPBE-D3(BJ)": 77.7, "ωB97M-V in C-PCM": 89.0}, "energy_without_thermal_terms_by_ωB97M-V_kJ_per_mol": 7.8, "centre": "Si2", "centre's_charge": 1.97, "centre's_neighbours": [{"atoms": "Si2–O21", "group": "O(Si), which leaves", "length_ang": 1.62, "bond_order": 0.72, "charge": -1.0, "hydrogen_bonds_accepted": 0}, {"atoms": "Si2–F1", "group": "F", "length_ang": 1.606, "bond_order": 0.64, "charge": -0.57, "hydrogen_bonds_accepted": 0, "angle_from_the_leaving_atom": 118}, {"atoms": "Si2–O3", "group": "O(Si)", "length_ang": 1.623, "bond_order": 0.71, "charge": -1.0, "hydrogen_bonds_accepted": 0, "angle_from_the_leaving_atom": 120}, {"atoms": "Si2–O20", "group": "O(Si)", "length_ang": 1.695, "bond_order": 0.61, "charge": -1.0, "hydrogen_bonds_accepted": 1, "angle_from_the_leaving_atom": 99}, {"atoms": "Si2–F22", "group": "F", "length_ang": 2.106, "bond_order": 0.25, "charge": -0.56, "hydrogen_bonds_accepted": 1, "angle_from_the_leaving_atom": 82}], "other_changing_bonds": [{"atoms": "F22–H37", "length_ang": 1.188, "bond_order": 0.36}, {"atoms": "O24–H37", "length_ang": 1.161, "bond_order": 0.46}]}, {"point": "intermediate 1", "what": "an adduct", "molecules": "Si₈H₇O₁₂F₂⁻ + 2 H₃O⁺ + 2 H₂O", "free_energy_at_25_C_kJ_per_mol": {"ωB97M-V": 60.0, "PBE0-D3(BJ)": 70.2, "r²SCAN-D4": 65.2, "LC-ωPBE-D3(BJ)": 64.1, "ωB97M-V in C-PCM": 80.7}, "energy_without_thermal_terms_by_ωB97M-V_kJ_per_mol": -13.1, "centre": "Si2", "centre's_charge": 1.96, "centre's_neighbours": [{"atoms": "Si2–O21", "group": "O(Si), which leaves", "length_ang": 1.702, "bond_order": 0.61, "charge": -0.98, "hydrogen_bonds_accepted": 1}, {"atoms": "Si2–F1", "group": "F", "length_ang": 1.636, "bond_order": 0.61, "charge": -0.59, "hydrogen_bonds_accepted": 0, "angle_from_the_leaving_atom": 119}, {"atoms": "Si2–O3", "group": "O(Si)", "length_ang": 1.658, "bond_order": 0.68, "charge": -1.01, "hydrogen_bonds_accepted": 0, "angle_from_the_leaving_atom": 120}, {"atoms": "Si2–O20", "group": "O(Si)", "length_ang": 1.705, "bond_order": 0.57, "charge": -1.02, "hydrogen_bonds_accepted": 0, "angle_from_the_leaving_atom": 92}, {"atoms": "Si2–F22", "group": "F", "length_ang": 1.746, "bond_order": 0.46, "charge": -0.59, "hydrogen_bonds_accepted": 1, "angle_from_the_leaving_atom": 87}], "imaginary_modes_counted_as_real_per_cm": ["7i"]}, {"point": "saddle 2", "what": "Between the two ends of its descents, Si2–O21 breaks and H41 moves from O25 to O21.", "unstable_mode_per_cm": "525i", "that_mode_mostly_changes": ["O21–H41", "O25–H41"], "free_energy_at_25_C_kJ_per_mol": {"ωB97M-V": 63.3, "PBE0-D3(BJ)": 69.1, "r²SCAN-D4": 63.6, "LC-ωPBE-D3(BJ)": 63.7, "ωB97M-V in C-PCM": 79.1}, "energy_without_thermal_terms_by_ωB97M-V_kJ_per_mol": -3.5, "centre": "Si2", "centre's_charge": 1.98, "centre's_neighbours": [{"atoms": "Si2–O21", "group": "OH(Si), which leaves", "length_ang": 1.886, "bond_order": 0.42, "charge": -0.91, "hydrogen_bonds_accepted": 0}, {"atoms": "Si2–F1", "group": "F", "length_ang": 1.679, "bond_order": 0.54, "charge": -0.62, "hydrogen_bonds_accepted": 0, "angle_from_the_leaving_atom": 176}, {"atoms": "Si2–O3", "group": "O(Si)", "length_ang": 1.631, "bond_order": 0.69, "charge": -1.01, "hydrogen_bonds_accepted": 0, "angle_from_the_leaving_atom": 89}, {"atoms": "Si2–O20", "group": "O(Si)", "length_ang": 1.67, "bond_order": 0.64, "charge": -1.0, "hydrogen_bonds_accepted": 1, "angle_from_the_leaving_atom": 88}, {"atoms": "Si2–F22", "group": "F", "length_ang": 1.622, "bond_order": 0.62, "charge": -0.58, "hydrogen_bonds_accepted": 0, "angle_from_the_leaving_atom": 85}], "other_changing_bonds": [{"atoms": "O21–H41", "length_ang": 1.205, "bond_order": 0.41}, {"atoms": "O25–H41", "length_ang": 1.213, "bond_order": 0.41}]}, {"point": "the products' complex", "molecules": "Si₈H₈O₁₂F₂ + H₃O⁺ + 3 H₂O", "free_energy_at_25_C_kJ_per_mol": {"ωB97M-V": 22.4, "PBE0-D3(BJ)": 27.0, "r²SCAN-D4": 24.0, "LC-ωPBE-D3(BJ)": 29.2, "ωB97M-V in C-PCM": 23.7}, "energy_without_thermal_terms_by_ωB97M-V_kJ_per_mol": -38.6, "centre": "Si2", "centre's_charge": 2.07, "centre's_neighbours": [{"atoms": "Si2–O21", "group": "OH(Si), which leaves", "length_ang": 3.424, "bond_order": 0, "charge": -0.88, "hydrogen_bonds_accepted": 1}, {"atoms": "Si2–F1", "group": "F", "length_ang": 1.586, "bond_order": 0.66, "charge": -0.56, "hydrogen_bonds_accepted": 0}, {"atoms": "Si2–O3", "group": "O(Si)", "length_ang": 1.596, "bond_order": 0.76, "charge": -1.01, "hydrogen_bonds_accepted": 0}, {"atoms": "Si2–O20", "group": "O(Si)", "length_ang": 1.601, "bond_order": 0.76, "charge": -1.01, "hydrogen_bonds_accepted": 0}, {"atoms": "Si2–F22", "group": "F", "length_ang": 1.597, "bond_order": 0.65, "charge": -0.57, "hydrogen_bonds_accepted": 0}]}], "barrier": {"at_25_C_kJ_per_mol": {"ωB97M-V": 75.7, "PBE0-D3(BJ)": 81.7, "r²SCAN-D4": 75.3, "LC-ωPBE-D3(BJ)": 77.7, "ωB97M-V in C-PCM": 89.0}, "range_over_the_methods_kJ_per_mol": 13.7, "that_range_as_percent_of_ωB97M-V's_barrier": 18, "by_ωB97M-V_it_runs": "from the separate reactants to saddle 1", "its_parts_by_ωB97M-V_kJ_per_mol": {"energy_in_a_vacuum": 56.2, "the_continuum": -48.4, "zero_point_energy": 9.5, "thermal_enthalpy": -0.1, "minus_T_times_entropy": 58.4}, "the_same_rise_by_the_structures'_B3LYP-D4_kJ_per_mol": 78.7}, "rates": [{"celsius": 25, "barrier_by_ωB97M-V_kJ_per_mol": 75.7, "log10_of_the_rate_per_second_with_1_mol_per_L_of_etchant_with_its_parts_together": {"ωB97M-V": -0.5, "PBE0-D3(BJ)": -1.5, "r²SCAN-D4": -0.4, "LC-ωPBE-D3(BJ)": -0.8, "ωB97M-V in C-PCM": -2.8}}, {"celsius": 80, "barrier_by_ωB97M-V_kJ_per_mol": 87.0, "log10_of_the_rate_per_second_with_1_mol_per_L_of_etchant_with_its_parts_together": {"ωB97M-V": 0.0, "PBE0-D3(BJ)": -0.9, "r²SCAN-D4": 0.1, "LC-ωPBE-D3(BJ)": -0.3, "ωB97M-V in C-PCM": -2.0}}], "net_reaction": {"about": "That bond's reaction with the neutral reagent, between separate molecules in the continuum with no explicit water, each at 1 mol/L but for water, which is pure. Against eight measured equilibria, ωB97M-V's net reactions are 28 kJ/mol (109%) too favourable for the four in which HF replaces a borate's OH, and 6 (47%) off on average for the rest. Against the NBS tables (Wagman et al., J. Phys. Chem. Ref. Data 11, Suppl. 2, 1982), ωB97M-V in SMD hydrates a lone HF 14 kJ/mol (43%) too weakly, and a water 4 kJ/mol (16%) too strongly, which by itself makes the side with HF too high.", "smiles": "F + F[Si]12O[SiH]3O[SiH]4O[SiH]5O[SiH](O3)O[SiH](O[SiH](O5)O[SiH](O4)O1)O2 >> O[SiH]1O[SiH]2O[SiH]3O[SiH](O1)O[SiH]1O[SiH](O3)O[SiH](O2)O[Si](F)(F)O1", "free_energy_at_25_C_kJ_per_mol": {"ωB97M-V": 0.3, "PBE0-D3(BJ)": 0.3, "r²SCAN-D4": -5.8, "LC-ωPBE-D3(BJ)": 4.7, "ωB97M-V in C-PCM": 3.7}, "energy_without_thermal_terms_by_ωB97M-V_kJ_per_mol": -32.9}, "starts_in_the_search": 11790, "series": ["SiF with three bridges to a siloxane cage, in which what changes is the cage", "SiF–O at a corner of the cube Si₈O₁₂, whose other corners bear H with each etchant"], "structures_ang": {"the separate cluster": ["F 2.967 1.187 -2.805", "Si 1.857 0.744 -1.755", "O 2.421 1.048 -0.274", "Si 2.157 0.998 1.343", "O 1.902 -0.551 1.775", "Si 1.023 -1.920 1.645", "O -0.522 -1.598 2.054", "Si -1.900 -0.762 1.796", "O -1.592 0.832 1.956", "Si -0.767 2.156 1.484", "O 0.831 1.881 1.676", "O -1.067 2.435 -0.096", "Si -1.033 1.926 -1.643", "O -1.895 0.550 -1.776", "Si -2.157 -0.998 -1.330", "O -2.419 -1.051 0.277", "O -0.831 -1.882 -1.683", "Si 0.759 -2.168 -1.483", "O 1.067 -2.430 0.095", "O 1.586 -0.833 -1.956", "O 0.522 1.602 -2.049", "H 3.316 1.538 2.045", "H 1.571 -2.949 2.523", "H -2.918 -1.173 2.758", "H -1.174 3.310 2.280", "H -1.569 2.953 -2.529", "H -3.313 -1.531 -2.044", "H 1.178 -3.313 -2.282"], "the reactants' complex": ["F 0.446 3.514 -0.703", "Si -0.226 2.080 -0.852", "O -0.284 1.403 0.616", "Si -0.764 0.119 1.515", "O -2.346 -0.136 1.264", "Si -3.678 -0.385 0.356", "O -3.519 -1.810 -0.422", "Si -2.576 -2.743 -1.373", "O -1.096 -2.847 -0.696", "Si 0.331 -2.230 -0.226", "O 0.087 -1.197 1.030", "O 0.999 -1.399 -1.458", "Si 0.906 -0.244 -2.604", "O -0.371 -0.542 -3.569", "Si -1.981 -0.753 -3.730", "O -2.438 -2.038 -2.837", "O -2.746 0.577 -3.177", "Si -3.106 1.622 -1.981", "O -3.794 0.813 -0.745", "O -1.712 2.293 -1.442", "O 0.668 1.196 -1.860", "F 3.204 1.962 0.233", "O 3.844 -0.306 0.438", "O 2.547 -1.243 2.597", "O 2.050 2.790 2.344", "O 2.330 1.036 4.027", "H -0.492 0.379 2.923", "H -4.868 -0.404 1.200", "H -3.164 -4.072 -1.509", "H 1.233 -3.292 0.209", "H 2.138 -0.201 -3.384", "H -2.315 -0.974 -5.134", "H -4.001 2.667 -2.465", "H 3.589 -0.830 -0.340", "H 3.477 0.924 0.306", "H 3.381 -0.715 1.221", "H 1.551 0.975 4.604", "H 1.655 -1.475 2.280", "H 2.889 -2.036 3.041", "H 2.504 2.474 1.497", "H 1.104 2.894 2.135", "H 2.398 0.158 3.562", "H 2.149 1.995 3.107"], "saddle 1": ["F 2.878 -0.138 0.995", "Si 1.484 -0.526 0.298", "O 0.155 0.056 1.023", "Si -1.443 0.330 1.029", "O -1.819 1.380 -0.163", "Si -1.880 1.660 -1.768", "O -2.767 0.489 -2.480", "Si -2.865 -1.070 -2.951", "O -2.944 -2.021 -1.628", "Si -2.379 -2.429 -0.153", "O -2.217 -1.081 0.748", "O -0.919 -3.139 -0.319", "Si 0.534 -3.168 -1.058", "O 0.315 -3.001 -2.671", "Si 0.063 -1.819 -3.773", "O -1.527 -1.455 -3.802", "O 0.907 -0.499 -3.327", "Si 1.082 0.881 -2.479", "O -0.371 1.625 -2.383", "O 1.622 0.591 -0.970", "O 1.416 -1.896 -0.565", "F 1.451 -1.879 1.911", "O 0.356 3.036 2.126", "O 0.805 -0.998 3.989", "O 1.852 3.136 0.160", "O 1.545 1.565 3.913", "H -1.865 0.870 2.317", "H -2.492 2.963 -2.018", "H -4.054 -1.264 -3.777", "H -3.307 -3.351 0.497", "H 1.211 -4.431 -0.780", "H 0.489 -2.273 -5.094", "H 2.024 1.763 -3.169", "H 1.019 3.100 1.283", "H 0.807 2.479 2.849", "H 0.211 3.931 2.482", "H 1.105 -1.437 2.957", "H -0.159 -1.063 4.103", "H 1.037 -0.022 3.994", "H 2.767 3.350 0.404", "H 1.881 2.233 -0.233", "H 1.503 1.975 4.794", "H 2.492 1.548 3.687"], "intermediate 1": ["F 3.036 -0.504 -1.469", "Si 1.514 -0.100 -1.027", "O 0.240 -0.366 -2.054", "Si -1.106 -1.268 -2.174", "O -0.828 -2.864 -1.957", "Si -0.602 -4.118 -0.940", "O -1.572 -3.949 0.361", "Si -2.062 -3.200 1.721", "O -2.778 -1.789 1.318", "Si -2.504 -0.401 0.499", "O -2.187 -0.765 -1.055", "O -1.216 0.341 1.158", "Si 0.298 0.560 1.698", "O 0.754 -0.701 2.619", "Si 0.730 -2.308 2.912", "O -0.778 -2.881 2.673", "O 1.751 -3.074 1.888", "Si 1.901 -2.989 0.251", "O 0.953 -4.149 -0.430", "O 1.296 -1.569 -0.189", "O 1.282 0.808 0.394", "F 1.801 1.417 -1.842", "O -2.271 2.459 -1.341", "O 0.036 3.259 -2.018", "O 2.615 3.031 0.518", "O 0.953 4.868 -0.127", "H -1.680 -1.079 -3.506", "H -0.912 -5.370 -1.626", "H -3.013 -4.044 2.441", "H -3.690 0.445 0.593", "H 0.375 1.777 2.506", "H 1.141 -2.557 4.291", "H 3.296 -3.239 -0.114", "H -2.675 1.865 -1.995", "H -2.884 3.210 -1.271", "H 2.951 3.129 1.429", "H 1.349 5.706 -0.422", "H 0.696 2.503 -1.971", "H -0.907 2.910 -1.757", "H 1.972 3.808 0.318", "H 2.093 2.153 0.460", "H 0.321 3.931 -1.328", "H 0.312 5.102 0.567"], "saddle 2": ["F -1.244 -3.066 -0.394", "Si -0.953 -1.609 0.388", "O -2.198 -0.841 -0.334", "Si -3.223 -0.550 -1.552", "O -2.509 -0.947 -2.969", "Si -1.100 -0.768 -3.773", "O -0.796 0.820 -3.973", "Si -0.492 2.329 -3.436", "O -1.666 2.779 -2.399", "Si -2.651 2.409 -1.152", "O -3.500 1.064 -1.533", "O -1.752 2.110 0.175", "Si -0.430 1.534 0.928", "O 0.836 1.657 -0.082", "Si 1.752 1.617 -1.423", "O 0.937 2.328 -2.645", "O 2.031 0.053 -1.815", "Si 1.257 -1.385 -1.750", "O 0.092 -1.432 -2.880", "O 0.582 -1.466 -0.253", "O -0.625 -0.044 1.388", "F -1.113 -2.334 1.830", "O 1.583 -2.412 3.720", "O 2.969 1.132 2.525", "O -0.147 -0.355 3.738", "O 2.527 -1.193 1.629", "H -4.486 -1.272 -1.421", "H -1.186 -1.432 -5.071", "H -0.433 3.260 -4.558", "H -3.567 3.517 -0.900", "H -0.183 2.306 2.146", "H 3.021 2.306 -1.209", "H 2.213 -2.469 -1.952", "H 1.189 -3.284 3.549", "H 2.206 -2.540 4.455", "H 0.454 -1.143 3.844", "H 2.206 -1.727 2.432", "H 2.295 1.409 3.167", "H 3.002 1.844 1.865", "H -0.958 -0.548 4.237", "H -0.408 -0.227 2.560", "H 2.670 -0.214 1.949", "H 1.800 -1.217 0.951"], "the products' complex": ["F 0.515 -2.411 1.551", "Si 0.048 -2.322 0.038", "O -1.267 -1.423 -0.075", "Si -2.380 -0.609 -0.964", "O -2.014 -0.824 -2.536", "Si -0.979 -0.709 -3.791", "O -0.763 0.863 -4.162", "Si -0.335 2.333 -3.594", "O -1.278 2.699 -2.316", "Si -1.705 2.472 -0.759", "O -2.294 0.963 -0.578", "O -0.394 2.652 0.186", "Si 1.092 2.190 0.666", "O 2.095 2.091 -0.615", "Si 2.405 1.692 -2.162", "O 1.223 2.279 -3.117", "O 2.449 0.067 -2.296", "Si 1.764 -1.398 -2.385", "O 0.452 -1.357 -3.347", "O 1.264 -1.831 -0.879", "O 0.906 0.719 1.358", "F -0.322 -3.824 -0.357", "O 0.832 -1.370 4.540", "O -2.975 -1.022 2.436", "O -0.820 0.126 3.190", "O 2.785 -0.495 2.691", "H -3.714 -1.131 -0.685", "H -1.511 -1.425 -4.946", "H -0.502 3.334 -4.644", "H -2.724 3.447 -0.379", "H 1.634 3.184 1.598", "H 3.693 2.249 -2.568", "H 2.729 -2.375 -2.880", "H 0.946 -1.128 5.474", "H 0.637 -2.322 4.542", "H -0.255 -0.494 3.761", "H 2.222 -0.900 3.387", "H -3.615 -1.070 3.165", "H -2.839 -1.943 2.158", "H -1.665 -0.366 2.873", "H -0.238 0.379 2.398", "H 1.690 0.248 1.788", "H 3.206 -1.241 2.236"]}, "run_times": ["search by a learned potential (OrbMol-v2) plus a model of solvation (43 atoms): 1,604 s on 32 vCPUs (AMD EPYC).", "convergence of saddles, with the descents to their ends, by B3LYP-D4 in C-PCM water, in PySCF, 2 runs (43 atoms): 4,083 to 4,512 s each on 32 vCPUs (AMD EPYC).", "relaxation of the lowest candidates by B3LYP-D4 in C-PCM water, in PySCF, 4 runs (30 to 43 atoms): 1,478 to 3,517 s each on 32 vCPUs (AMD EPYC, Intel Xeon).", "vibrations by B3LYP-D4 in C-PCM water, in PySCF, 24 runs (28 to 43 atoms): 860 to 3,547 s each on 32 vCPUs (AMD EPYC, Intel Xeon).", "def2-TZVPD single points in PySCF, in four functionals in SMD water, and in ωB97M-V also in C-PCM and a vacuum, 5 runs (43 atoms): 1,313 to 2,101 s each on 32 vCPUs (AMD EPYC, Intel Xeon).", "search by a learned potential (OrbMol-v2) plus a model of solvation, 4 runs (15 to 30 atoms): 225 to 482 s each on 16 vCPUs (AMD EPYC, Intel Xeon).", "relaxation of the lowest candidates by B3LYP-D4 in C-PCM water, in PySCF (28 atoms): 139 s on 16 vCPUs (AMD EPYC).", "relaxation of the lowest candidates by B3LYP-D4 in C-PCM water, in PySCF, 6 runs (2 to 15 atoms): 12 to 165 s each on 4 vCPUs (AMD EPYC, Intel Xeon).", "vibrations by B3LYP-D4 in C-PCM water, in PySCF, 2 runs (2 to 15 atoms): 7 to 311 s each on 4 vCPUs (AMD EPYC).", "search by a learned potential (OrbMol-v2) plus a model of solvation (2 atoms): 11 s on 4 vCPUs (AMD EPYC).", "def2-TZVPD single points in PySCF, in four functionals in SMD water, and in ωB97M-V also in C-PCM and a vacuum, 2 runs (28 to 30 atoms): 976 to 1,196 s each on 16 vCPUs (AMD EPYC).", "def2-TZVPD single points in PySCF, in four functionals in SMD water, and in ωB97M-V also in C-PCM and a vacuum, 2 runs (2 to 15 atoms): 11 to 170 s each on 4 vCPUs (AMD EPYC)."]}